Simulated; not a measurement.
{"fragment": "CH3", "formula": "CH3", "covered_by": "Cl*, 10 in the cell, or 8.6 a nm²", "face": "Al₃Sc(111)", "about": "Part of a network of reactions for the thermal atomic layer deposition of Al3Sc on itself. The slab was cut from the crystal at rev-vdW-DF2's lattice (a = 4.094 Å), and is 7.3 Å thick, with its lowest 50% of atoms held and Al and Sc outermost. In rev-vdW-DF2 it had the lowest surface energy of 9 endings of 5 low-index faces that aren't polar, each in its smallest cell, at chemical potentials midway between those of the film's equilibria with its two neighbouring solids. In rev-vdW-DF2's tests of this slab with Cl, CO and an adatom, a finer k-mesh than the energies' moved an energy of adsorption by up to 0.03 eV (2.3%), a wider cell (where the site was the same) by 0.04 eV (2.8%), and more held layers by 0.11 eV (7.6%), where the percentages are of those energies' mean size.", "method": "Plane-wave PAW DFT in our DFT code. rev-vdW-DF2 made the structures and vibrations, from starts that learned potentials proposed, and r²SCAN+rVV10, optB88-vdW and RPBE are single points on those structures. optB88-vdW is close kin to rev-vdW-DF2, so their agreement shows little. RPBE has no dispersion, so it binds large fragments too weakly, to the slab and to each other. A star marks what is adsorbed. Energies are electronic, with no zero-point energy unless they say so. PET-MAD ran with D3 dispersion. The slab is Al48Sc16, with its lowest 32 atoms held, in a cell of 1.16 nm² by 22.5 Å, with a dipole correction. Its k-mesh is 2×2 shifted for structures and 3×3 shifted for energies, which are extrapolated from a Gaussian smearing of 0.2 eV. Each energy had a search for lower electronic states. rev-vdW-DF2's also tested for a magnet, and the other methods have spin only where it found one. In a bond or a structure the slab's atoms are marked (s) and the layer's (l), and z is from the slab's highest atom under the layer alone. Atoms count as bonded within 1.22 times the sum of their covalent radii plus 0.1 Å, and hollows of different stacking aren't told apart. Wavenumbers are with the slab held still, so by the reduced mass the stretch of a bond to one of its atoms is too low, by up to about half where that atom is much the lighter. The layer is held still too, so the stretch of a heavy atom's bond to one of its light atoms can be several times too low. The layer's copies are spectators, and whatever the equation names is added to them. Every structure has that same count, which stay whole on the slab but are arranged anew, and its energy is taken against the layer alone, as its own search arranged it, which needn't be the lowest way. What is added can squeeze the spectators into the rest of a small cell, which can cost more than on a wide face at this coverage. Only a metal atom that is added, bare or in a complex, may bond to spectators, and not if one of its ligands is their like. Any other bond to one counts as another species, and so as another step. Whether such a layer would form, or last at a process's temperature, isn't tested here.", "the_layer_alone_in_rev-vdW-DF2": {"copies_by_their_bonds": {"Cl to 1 Al and 1 Sc": 10}}, "known_errors": ["Against 9 binding energies of H, O and small molecules on Ru, Rh and Ir, derived from measurements, the mean absolute error was 0.33 eV (29% of the mean size) in rev-vdW-DF2, 0.49 (43%) in r²SCAN+rVV10, 0.33 (29%) in optB88-vdW and 0.29 (25%) in RPBE. In rev-vdW-DF2, all of them were too strong. RPBE's error is mostly that of NH₃ and two alkanes, which it binds too weakly or not at all. In rev-vdW-DF2, 7 differences between them of over 0.2 eV (0.61 on average) were 25% off, and 100% had the right sign. So rev-vdW-DF2 missed our pass mark (0.2 eV and 25%, with differences under 50% off and 85% right in sign). Trends between faces are barely tested. No measured case had a halogen, a precursor or a large ligand, or was on Mo or a compound.", "That check is of clean faces. Among spectators only two values were checked, water's binding among O on Ru and CO's barrier to burning among O on Rh (with 0.44 of a layer, against the measured 0.5), and the mean absolute error was 0.18 eV (20% of the mean size) in rev-vdW-DF2, 0.33 (37%) in r²SCAN+rVV10, 0.18 (21%) in optB88-vdW and 0.27 (30%) in RPBE. These are too few for a pass.", "A lower arrangement may exist. A fragment that is no step's reactant has seldom had such a start.", "Of 161 random states and tops on covered faces, a search twice as long from another seed found one lower by over 0.1 eV for 29 (18%), by 1.12 eV at most, and only a higher one for 25. It found one for 1 of the 2 that had none.", "In 14 random cases with no spin in the narrower cells, VASP's r²SCAN+rVV10 gave the saddles' heights over their two ends within 0.008 eV of this program's on average (1.0% of their mean size), and 0.04 eV at worst."], "search": "The learned potential PET-MAD relaxed 64 starts, and then 32 changes to the lowest. Some were set aside, as a spectator rose out of contact with the slab (9 starts); it bonded to a spectator (3 starts). Another learned potential relaxed the lowest again. DFT relaxed 4 of the proposed structures.", "reaction": "CH3(g) → CH3*", "its_energy_eV": {"covered": {"rev-vdW-DF2": -1.95, "r²SCAN+rVV10": -1.92, "optB88-vdW": -1.9, "RPBE": -1.05, "range": "0.90 eV, 53% of their mean size (0.05 eV without RPBE)", "signs": "agree"}, "clean": {"rev-vdW-DF2": -2.17, "r²SCAN+rVV10": -2.07, "optB88-vdW": -2.15, "RPBE": -1.66}}, "rise_from_the_clean_face_eV": {"rev-vdW-DF2": 0.22, "r²SCAN+rVV10": 0.14, "optB88-vdW": 0.24, "RPBE": 0.61, "range": "0.47 eV, 155% of their mean size (0.10 eV without RPBE)", "signs": "agree"}, "in_rev-vdW-DF2": {"bonded": "C to 1 Al and 1 Sc", "bonded_on_the_clean_face": "C to 1 Al and 1 Sc; H to 1 Sc", "bonds_to_the_slab_Å": {"C1–Al(s)": [2.09], "C1–Sc(s)": [2.52]}, "own_bonds_Å": {"C1–H2": 1.1, "C1–H3": 1.11, "C1–H4": 1.1}, "bader_charge_e": -0.68, "bader_charges_e": {"C1": -0.77, "H2": 0.07, "H3": -0.02, "H4": 0.05}, "work_function_eV": {"the_layer_alone": 5.18, "with_it": 5.05}, "wavenumbers_cm-1": "242 260 363 395 615 660 1213 1352 1402 2852 2978 3047", "to_the_nearest_spectators_Å": ["H4–Cl(l) 2.53", "H2–Cl(l) 2.56", "C1–Cl(l) 3.19"], "structure_Å": "C1 0.00 0.00 1.63; H2 -0.78 -0.61 2.11; H3 0.93 -0.56 1.88; H4 0.03 0.96 2.16; Sc(s) 1.78 0.10 -0.16; Al(s) -0.97 0.04 -0.22; Cl(l) -0.18 3.45 1.74; Cl(l) -3.10 -1.64 1.76; Cl(l) 2.78 1.56 1.72"}, "run_times": ["a search for a fragment's layers with the learned potential PET-MAD (80 atoms): 886 s on 16 vCPUs (AMD EPYC).", "anneals by molecular dynamics, and relaxations with a learned potential, and not DFT (74 atoms): 28 s on one shared H100.", "relaxations with a learned potential, and not DFT, 2 runs (74 to 78 atoms): 1 s each on one shared H100.", "rev-vdW-DF2 relaxation of a slab in our DFT code, 9 runs (74 to 78 atoms): 23 to 73 s each on 16 vCPUs (AMD EPYC, Intel Xeon).", "rev-vdW-DF2 single point on a slab in our DFT code, with a search for lower electronic states, 3 runs (74 to 78 atoms): 15 to 143 s each on 16 vCPUs (AMD EPYC).", "a search for a fragment's poses with the learned potential PET-MAD (68 atoms): 112 s on 16 vCPUs (AMD EPYC).", "a search for a fragment's poses among spectators with the learned potential PET-MAD (78 atoms): 338 s on 16 vCPUs (Intel Xeon).", "r²SCAN+rVV10 single point on a slab in our DFT code, with a search for lower electronic states, 2 runs (74 to 78 atoms): 69 to 82 s each on 16 vCPUs (AMD EPYC).", "optB88-vdW single point on a slab in our DFT code, with a search for lower electronic states, 2 runs (74 to 78 atoms): 27 to 40 s each on 16 vCPUs (AMD EPYC).", "RPBE single point on a slab in our DFT code, with a search for lower electronic states, 2 runs (74 to 78 atoms): 20 to 25 s each on 16 vCPUs (AMD EPYC).", "rev-vdW-DF2 force constants of an adsorbate by finite differences in our DFT code (78 atoms): 351 s on 16 vCPUs (AMD EPYC)."]}